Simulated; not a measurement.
{"formula": "SbNS", "space_group": "P2_1/c", "property": "effective masses", "method": {"name": "r²SCAN+rVV10 without spin–orbit coupling or phonons, as the bare bands' conductivity masses, averaged over each edge's carriers at 300 K", "program": "The DFT code and BoltzTraP2 26.3.1", "known_error": "In our tests against HSE06 with spin–orbit coupling, r²SCAN's mean masses were 8% off for the electrons of 12 semiconductors and 13% off for the holes of nine, which were mostly too light."}, "notes": ["The layers lie in the bc plane.", "A carrier's mass is the harmonic mean over directions.", "The distance to the next band is the least at one k-point, among the states within 0.1 eV of the edge.", "Spin–orbit coupling on its heavy atoms can change the masses markedly.", "Spin–orbit coupling splits a degenerate valence top, and can make the holes' density-of-states mass lighter.", "Values are capped at 50 mₑ. A heavier mass is only rough, and the interpolation's noise can make it far too light.", "Coordinates of k are in the reciprocal axes of the conventional cell.", "The remaining notes are on the crystal's structure and ground state.", "The gap in r²SCAN+rVV10 is typically 20 to 30% too narrow, by our tests."], "caution": "The crystal's structure or ground state is in some doubt; see the notes after the results.", "structure": {"cell": {"a": 11.352, "b": 5.011, "c": 8.609, "beta": 131.83}, "sites": [["Sb", "4e", 0.0964, 0.1656, 0.1858], ["N", "4e", 0.4972, 0.1066, -0.016], ["S", "4e", 0.1563, 0.6841, 0.9346]], "relaxed_in": "r²SCAN+rVV10", "starting_structure": "a calculated one from the Alexandria database"}, "values": {"electron_mass_mₑ": 0.7, "electron_masses_by_direction_mₑ": {"along b": 0.33, "along c": 0.78, "normal to the bc plane": "over 50"}, "electron_mass_within_layers_mₑ": 0.47, "electron_density_of_states_mass_mₑ": 1.6, "effective_density_of_conduction_states_at_300_K_per_cm3": 5e+19, "conduction_bottom_at": "Γ", "distance_to_the_next_conduction_band_eV": 0.41, "hole_mass_mₑ": 0.74, "hole_masses_by_direction_mₑ": {"along c": 0.46, "along b": 0.56, "normal to the bc plane": 14}, "hole_mass_within_layers_mₑ": 0.5, "hole_density_of_states_mass_mₑ": 3.6, "effective_density_of_valence_states_at_300_K_per_cm3": 1.7e+20, "valence_top_at": "zone-boundary point k = (0.5, 0.5, −0.5)", "distance_to_the_next_valence_band_eV": 0.0}, "ground_state": {"method": "r²SCAN+rVV10", "program": "dft", "energy_above_hull_meV_per_atom": 90, "magnetic_order": "none"}, "notes_on_the_results": {"notes": ["Electrons, whose edge lies at Γ: 0.33 mₑ along b, 0.78 along c and 75 normal to the bc plane, with a harmonic mean of 0.70. Within the layers the mass runs from 0.33 mₑ along b to 0.78 along c, with a harmonic mean of 0.47. Their density-of-states mass, with all bands and valleys, is 1.59 mₑ. At the edge's own wavevector, the next band lies 0.54 eV higher. Among the states within 0.1 eV of the edge, that vertical distance falls to about 0.41 eV.", "Two bands meet at the valence top, to within 5 meV.", "The remaining notes are on the crystal's structure and ground state.", "The crystal's relaxation moved far from the starting structure."]}, "run_times": {"this_property": ["r²SCAN+rVV10 single point with band energies, 6 runs (12 atoms, 24 k-points): from 8 s (bands at 48 k-points) to 19 s (bands at 320 k-points) on 16 vCPUs, summing to 86 s.", "r²SCAN+rVV10 single point with band energies (12 atoms, 24 k-points, bands at 2 k-points): 7 s on 4 vCPUs (Intel Xeon).", "BoltzTraP2, band interpolation and Boltzmann transport (12 atoms, 3 bands, 822 irreducible k-points): 24 s on 4 vCPUs (AMD EPYC).", "Together these used 25 vCPU-minutes."]}}